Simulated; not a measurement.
{"formula": "CdCr2S4", "space_group": "Fd-3m", "property": "the electronic and static permittivities, Born charges and optical vibrations at Γ", "method": {"name": "the dielectric response, starting from the crystal as relaxed in PBE0", "program": "our DFT code", "run_in": "PBE0", "as_run": ["Our DFT code calculated the response to a field and the vibrations at Γ by perturbation theory in PBE0, for the relaxed crystal, in its magnetic order. The force constants come from a coarser k-mesh than usual, on which soft polar vibrations come out too soft."], "by_quantity": ["birefringence: PBE0, of the electrons alone, at long wavelengths; in size", "refractive index: PBE0, of the electrons alone, at long wavelengths"], "in_general": "Perturbation theory gives the electronic permittivity and, except in most magnets, the Born charges. Where it can't take the ground state's functional, another stands in. Harmonic vibrations give the ions' part. Against measurements, r²SCAN's electronic permittivity was typically 5% off (HSE06's 2%), at worst 31% high or 66% low, and the top frequency 3%. Across 120 crystals, r²SCAN's static permittivity was typically 4% off below 20, and 21% above. Our DFT code gives the electrons' response and force constants. A repeat uses VASP. Our own scripts take slopes where runs give only forces or Berry phases, impose symmetry and sum rules, find the modes, and apply Gonze and Lee's formulas."}, "notes": ["Our DFT code calculated the response to a field and the vibrations at Γ by perturbation theory in PBE0, for the relaxed crystal, in its magnetic order. The force constants come from a coarser k-mesh than usual, on which soft polar vibrations come out too soft."], "structure": {"origin_choice": 2, "cell": {"a": 10.279}, "sites": [["Cd", "8a", 0.125, 0.125, 0.125], ["Cr", "16d", 0.5, 0.5, 0.5], ["S", "32e", 0.2654, 0.2654, 0.2654]], "relaxed_in": "PBE0", "starting_structure": "a measured one from the Crystallography Open Database"}, "values": {"electronic_permittivity": 7.18, "static_permittivity": 10.1, "refractive_index": 2.68, "birefringence": 0, "lowest_optical_vibration_at_Γ_in_cm⁻¹": 99, "highest_vibration_at_Γ_without_the_longitudinal_shift_in_cm⁻¹": 391, "highest_vibration_at_Γ_with_the_longitudinal_shift_in_cm⁻¹": 397}, "notes_on_the_results": {"notes": ["Electronic permittivity ε∞, with the ions held: 7.18. Well below the gap and above the vibrations, the mean gives a refractive index of 2.680.", "Born charges in e, as means over directions: Cd +2.32, Cr +2.31 (principal values +1.52, +1.52 and +3.89), S −1.74.", "Static permittivity, with the ions free and the cell held: 10.1. Of the 2.88 that the ions add to the mean, 1.61 comes from the vibration at 323 cm⁻¹ (kinetic energy 52% Cr and 48% S), 0.66 from that at 104 cm⁻¹ (53% Cd, 24% S and 23% Cr) and 0.41 from that at 378 cm⁻¹ (62% S and 37% Cr). The polar vibrations' mean frequency, weighted by what each adds and taken over inverse squares, is 187 cm⁻¹.", "Optical vibrations at Γ, without the longitudinal shift, in cm⁻¹: 99 (×3), 104* (×3), 133 (×3), 211 (×2), 239 (×3), 249* (×3), 259 (×2), 280 (×3), 298 (×2), 306 (×3), 310, 323* (×3), 343 (×3), 378* (×3), 380, 391. Those marked * are infrared-active. The lowest one's kinetic energy is 93% Cd, and the highest one's 100% S. With the field that a long polar wave brings, the highest frequency in any direction is 397 cm⁻¹, and that vibration's kinetic energy is 60% S and 38% Cr."]}, "run_times": {"this_calculation": ["Our DFT code, PBE0 DFPT Γ-point phonons with their ground state (14 atoms, 16 k-points, spin-polarised): 3.1 min on 32 vCPUs (AMD EPYC).", "Our DFT code, PBE0 single point (14 atoms, 3×3×3 k-mesh, spin-polarised): 32 s on 16 vCPUs (AMD EPYC).", "Our DFT code, PBE0 DFPT permittivity and Born charges with their ground state, 2 runs (14 atoms, spin-polarised): 79 s (3×3×3 k-mesh) and 5.9 min (5×5×5 k-mesh) on 32 vCPUs.", "Together these used 5.7 vCPU-hours."]}}